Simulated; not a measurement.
{"formula": "K3TaPoSe3", "space_group": "R3m", "property": "effective masses", "method": {"name": "r²SCAN+rVV10 without spin–orbit coupling or phonons, as the bare bands' conductivity masses, averaged over each edge's carriers at 300 K", "program": "The DFT code and BoltzTraP2 26.3.1", "known_error": "Without spin–orbit coupling, masses in compounds of Tl, Pb, Bi, Po or At can be far off, and in our tests on two lead chalcogenides were about four times the measured ones or more."}, "notes": ["A carrier's mass is the harmonic mean over directions.", "The distance to the next band is the least at one k-point, among the states within 0.1 eV of the edge.", "Spin–orbit coupling on its heavy atoms can change the masses markedly.", "Spin–orbit coupling splits a degenerate valence top, and can make the holes' density-of-states mass lighter.", "Coordinates of k are in the reciprocal axes of the conventional cell.", "The remaining notes are on the crystal's structure and ground state.", "Nearly all the compounds of Po from which the hull is built are copies of like elements' compounds, so a missing competing phase is likelier than usual.", "Without spin–orbit coupling, the gap in r²SCAN+rVV10 of a compound of Pb, Bi or Po can be far wider than the real one, as it is in PbTe and Bi₂Te₃.", "With spin–orbit coupling a gap in r²SCAN+rVV10 is usually too narrow, so it needn't be nearer the real one than the gap without."], "structure": {"cell": {"a": 11.016, "c": 7.744}, "sites": [["K", "9b", 0.1506, 0.8494, 0], ["Ta", "3a", 0, 0, 0.6294], ["Po", "3a", 0, 0, 0.2729], ["Se", "9b", 0.2156, 0.7844, 0.4011]], "relaxed_in": "r²SCAN+rVV10", "starting_structure": "a guess, made by putting other elements into another crystal's structure, with its cell estimated from like compounds, by learned potentials and a fit to DFT's volumes"}, "values": {"electron_mass_mₑ": 1.4, "electron_masses_by_direction_mₑ": {"in the ab plane": 1.9, "along c": 0.89}, "electron_density_of_states_mass_mₑ": 2.5, "effective_density_of_conduction_states_at_300_K_per_cm3": 1e+20, "conduction_bottom_at": "zone-boundary point k = (0, 1, 0.5)", "distance_to_the_next_conduction_band_eV": 0.0, "hole_mass_mₑ": 1.5, "hole_masses_by_direction_mₑ": {"in the ab plane": 2.4, "along c": 0.9}, "hole_density_of_states_mass_mₑ": 3.1, "effective_density_of_valence_states_at_300_K_per_cm3": 1.3e+20, "valence_top_at": "zone-boundary point k = (0, 1, 0.5)", "distance_to_the_next_valence_band_eV": 0.0}, "ground_state": {"method": "r²SCAN+rVV10", "program": "dft", "energy_above_hull_meV_per_atom": 26, "magnetic_order": "none"}, "notes_on_the_results": {"notes": ["Two bands meet at the conduction bottom, to within 5 meV.", "Two bands meet at the valence top, to within 5 meV."]}, "run_times": {"this_property": ["r²SCAN+rVV10 single point with band energies (8 atoms, 28 k-points, bands at 32 k-points): 55 s on 4 vCPUs (Intel Xeon).", "r²SCAN+rVV10 single point with band energies, 4 runs (8 atoms, 28 k-points): from 21 s (bands at 155 k-points) to 58 s (bands at 320 k-points) on 16 vCPUs (Intel Xeon), summing to 3.0 min.", "BoltzTraP2, band interpolation and Boltzmann transport (8 atoms, 5 bands, 392 irreducible k-points): 4 s on 4 vCPUs (Intel Xeon).", "Together these used 52 vCPU-minutes."]}}